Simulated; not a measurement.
{"formula": "Na3AlSb2", "space_group": "Ibam", "property": "spin–orbit splittings at the band edges", "method": {"name": "r²SCAN with spin–orbit coupling", "program": "dft", "known_error": "In our tests on 11 semiconductors with no atom heavier than tellurium, r²SCAN's split-off energies were typically 5% under the measured ones (in Carrier and Wei, arXiv:cond-mat/0403409), while its gaps are usually too narrow, and its spin splittings have had only one test against measurement (Sakano et al., arXiv:1205.3005)."}, "notes": ["The bands, and so the gap, were made self-consistent with spin–orbit coupling, with no atom moved.", "The crystal has an inversion, which with time reversal keeps every level twofold, so no band's spins are split.", "Coordinates of k are in the reciprocal axes of the conventional cell.", "The remaining notes are on the crystal's structure and ground state.", "Without spin–orbit coupling, a narrow gap in r²SCAN+rVV10 of a compound of Sb, Te, Hg or Tl can be too wide as well as too narrow.", "With spin–orbit coupling a gap in r²SCAN+rVV10 is usually too narrow, so it needn't be nearer the real one than the gap without."], "caution": "Some of these results are doubtful; see the notes after them.", "structure": {"cell": {"a": 6.63, "b": 14.864, "c": 6.708}, "sites": [["Na", "4a", 0, 0, 0.25], ["Na", "8j", 0.2433, 0.1772, 0], ["Al", "4b", 0.5, 0, 0.25], ["Sb", "8j", 0.2074, 0.3878, 0]], "relaxed_in": "r²SCAN+rVV10", "starting_structure": "a calculated one from the Alexandria database"}, "values": {"r²SCAN_gap_without_the_coupling_eV": 1.02, "r²SCAN_gap_with_the_coupling_eV": 0.86, "valence_top_at": "Γ", "conduction_bottom_at": "near k = (0, 1, 0.19)", "valence_spin_splitting_meV": 0, "valence_spin_splitting_coefficient_α_eV_Å": 0, "conduction_spin_splitting_meV": 0, "conduction_spin_splitting_coefficient_α_eV_Å": 0}, "ground_state": {"method": "r²SCAN+rVV10", "program": "dft", "energy_above_hull_meV_per_atom": 0, "magnetic_order": "none"}, "notes_on_the_results": {"notes": ["Without the coupling, the valence edge at Γ has three levels within 314 meV. With it, the second pair of levels there lies 170 meV lower than the first, and the third 579 meV lower. The closest fit to one threefold level has a split-off energy of 425 meV. That doesn't count as a value, since levels so far apart may be unrelated, and fit by chance.", "Without the coupling, the conduction edge isn't a threefold level that lies clear of the other bands, so it gets no split-off energy."]}, "run_times": {"this_property": ["r²SCAN single point, 2 runs (12 atoms): 6 s (32 k-points) and 13 s (128 k-points) on 4 vCPUs (AMD EPYC).", "r²SCAN single point with band energies, 2 runs (12 atoms, 32 k-points): 13 s (bands at 25 k-points) and 18 s (bands at 47 k-points) on 4 vCPUs (AMD EPYC).", "r²SCAN+SOC single point with band energies (12 atoms, 32 k-points, with a search for the band edges over many further k-points): 11 s on 16 vCPUs (AMD EPYC).", "Together these used 6.3 vCPU-minutes."]}}